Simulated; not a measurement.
{"formula": "Sr3Zn2Sb4", "space_group": "C2/m", "property": "plasma frequency and Fermi velocity", "method": {"name": "r²SCAN+rVV10", "program": "The DFT code and BoltzTraP2 26.3.1", "known_error": "In our tests on 28 metals, its plasma frequencies missed the measured ones by 13% in the median and were mostly too high, most of all in the magnets Fe and FeSn, at 1.7 and 2.6 times the measured."}, "notes": ["BoltzTraP2 interpolated the bands from 5561 irreducible k-points. The sums over the Fermi surface are at 300 K, without spin–orbit coupling. The plasma frequency is Drude's, unscreened. All electrons are taken to have one mean free path λ, which isn't calculated. Correlations that make electrons heavier are left out."], "caution": "Some of these results are doubtful; see the notes after them.", "values": {"plasma_frequency_eV": 1.32, "rms_fermi_velocity_1e5_m_per_s": 4.18, "resistivity_times_mean_free_path_1e-16_ohm_m2": 126, "lowest_plasma_frequency_eV": 0.41, "highest_plasma_frequency_eV": 1.7, "resistivity_times_mean_free_path_along_best_axis_1e-16_ohm_m2": 79.1, "resistivity_times_mean_free_path_along_worst_axis_1e-16_ohm_m2": null}, "structure": {"cell": {"a": 17.047, "b": 4.591, "c": 7.381, "beta": 112.67}, "sites": [["Sr", "2a", 0, 0, 0], ["Sr", "4i", 0.1418, 0, 0.5921], ["Zn", "4i", 0.3292, 0, 0.0298], ["Sb", "4i", 0.2071, 0, 0.1939], ["Sb", "4i", 0.4944, 0, 0.3046]], "relaxed_in": "r²SCAN+rVV10", "starting_structure": "a calculated one, made by putting other elements into a structure from the Materials Project or the Crystallography Open Database and relaxing it with the learned potential PET-OMat"}, "ground_state": {"method": "r²SCAN+rVV10", "program": "dft", "energy_above_hull_meV_per_atom": 10, "magnetic_order": "none"}, "notes_on_the_results": {"notes": ["The plasma frequency is 1.70 eV along c, 1.46 along b and 0.41 normal to the bc plane, with a root mean square of 1.32. On their own k-mesh, these sums have 0.11 states per eV and atom at the Fermi level.", "The resistivity times λ is 79.1 × 10⁻¹⁶ Ω m² along c, 97.8 along b and 1100 normal to the bc plane, with a harmonic mean of 126. A product of over 999 isn't given as a value, since it is only rough, and the k-mesh's noise can make it far too low.", "In this method it has few carriers, whose number rests on a slight overlap of the bands, so these figures are only rough."]}, "run_times": {"this_property": ["r²SCAN+rVV10 single point with band energies, 10 runs (9 atoms, 200 k-points): from 11 s (bands at 86 k-points) to 72 s (bands at 2,780 k-points) on 16 vCPUs (AMD EPYC), summing to 5.6 min.", "BoltzTraP2, band interpolation and Boltzmann transport, 4 runs (9 atoms, 3 bands): from 2 s (86 irreducible k-points) to 11 s (1,690 irreducible k-points) on 4 vCPUs (Intel Xeon), summing to 19 s.", "BoltzTraP2, band interpolation and Boltzmann transport (9 atoms, 3 bands, 5,561 irreducible k-points): 78 s on 32 vCPUs (AMD EPYC).", "Together these used 2.2 vCPU-hours."]}}